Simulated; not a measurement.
{"formula": "Sc2MgSi2", "space_group": "P4/mbm", "property": "plasma frequency and Fermi velocity", "method": {"name": "r²SCAN", "program": "The DFT code and BoltzTraP2 26.3.1", "known_error": "In our tests on 28 metals, its plasma frequencies missed the measured ones by 13% in the median and were mostly too high, most of all in the magnets Fe and FeSn, at 1.7 and 2.6 times the measured."}, "notes": ["BoltzTraP2 interpolated the bands from 120 irreducible k-points. The sums over the Fermi surface are at 300 K, without spin–orbit coupling. The plasma frequency is Drude's, unscreened. All electrons are taken to have one mean free path λ, which isn't calculated. Correlations that make electrons heavier are left out."], "values": {"plasma_frequency_eV": 2.78, "rms_fermi_velocity_1e5_m_per_s": 4.32, "resistivity_times_mean_free_path_1e-16_ohm_m2": 28.3, "lowest_plasma_frequency_eV": 2.41, "highest_plasma_frequency_eV": 3.41, "resistivity_times_mean_free_path_along_best_axis_1e-16_ohm_m2": 18.3, "resistivity_times_mean_free_path_along_worst_axis_1e-16_ohm_m2": 38.8}, "structure": {"cell": {"a": 6.882, "c": 3.935}, "sites": [["Sc", "4g", 0.1772, 0.6772, 0], ["Mg", "2b", 0, 0, 0.5], ["Si", "4h", 0.3795, 0.8795, 0.5]], "relaxed_in": "r²SCAN", "starting_structure": "a calculated one, made by putting other elements into a structure from the Materials Project or the Crystallography Open Database and relaxing it with the learned potential PET-OMat"}, "ground_state": {"method": "r²SCAN", "program": "dft", "energy_above_hull_meV_per_atom": 0, "magnetic_order": "none"}, "notes_on_the_results": {"notes": ["The plasma frequency is 2.41 eV in the ab plane and 3.41 along c, with a root mean square of 2.78. On their own k-mesh, these sums have 0.30 states per eV and atom at the Fermi level.", "The resistivity times λ is 38.8 × 10⁻¹⁶ Ω m² in the ab plane and 18.3 along c, with a harmonic mean of 28.3."]}, "run_times": {"this_property": ["r²SCAN single point with band energies (10 atoms, 224 k-points, bands at 54 k-points): 12 s on 4 vCPUs (AMD EPYC).", "r²SCAN single point with band energies, 2 runs (10 atoms, 224 k-points): 6 s (bands at 120 k-points) and 10 s (bands at 320 k-points) on 16 vCPUs (AMD EPYC).", "BoltzTraP2, band interpolation and Boltzmann transport, 2 runs (10 atoms, 6 bands): 3 s (54 irreducible k-points) and 3 s (120 irreducible k-points) on 4 vCPUs (Intel Xeon).", "Together these used 5.5 vCPU-minutes."]}}